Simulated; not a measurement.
{"formula": "CaLaPdGe2", "space_group": "C2/m", "property": "optical response and colour of a metal", "method": {"name": "r²SCAN", "program": "dft", "known_error": "In our tests on 21 metals, its reflectance near 633 nm missed the measured one by 4 percentage points in the median, but by 19 to 28 in copper, TiN and AuAl₂, and in an earlier test by 38 in VN."}, "notes": ["The spectrum is that of independent particles, without local fields or spin–orbit coupling. The free electrons' damping isn't calculated, but taken as 0.1 eV. The transitions between bands are smeared by 0.1 eV, and their lifetimes, which would smooth peaks and dips, are left out.", "A reflectance is a flat surface's at normal incidence, and the colour is that of its mirror reflection in daylight. They and ε are means over polarisations. The film is free-standing and has that mean ε, and the sunlight is AM1.5G. The sphere is far smaller than the wavelength, and a value for a range is a mean over photon energy.", "r²SCAN misplaces the f levels of La, so the transitions from or to them are unreliable.", "The lowest plasmon is taken as the first energy at which ε₁ rises through zero with an ε₂ under 2, or under 5 if that zero is sharp. The strongest peak of energy loss can lie far higher. Over 8 eV ε₁ often grazes zero, so the plasmon can be many eV wide, and another zero could have counted. Its energy hasn't been tested against measurement."], "caution": "The crystal's structure or ground state is in some doubt; see the notes after the results.", "structure": {"cell": {"a": 10.791, "b": 4.473, "c": 10.821, "beta": 118.11}, "sites": [["Ca", "4i", 0.0256, 0, 0.3396], ["La", "4i", 0.1936, 0, 0.1153], ["Pd", "4i", 0.2652, 0, 0.6512], ["Ge", "4i", 0.3651, 0, 0.4401], ["Ge", "4i", 0.4859, 0, 0.1133]], "relaxed_in": "r²SCAN", "starting_structure": "a calculated one from the Open Quantum Materials Database"}, "values": {"unscreened_plasma_energy_of_free_electrons_eV": 2.36, "least_unscreened_plasma_energy_over_polarisations_eV": 1.68, "polarisation_of_plasmon_and_onset": "in the direction in which the crystal conducts best", "lowest_plasmon_eV": 13.64, "interband_onset_eV": null, "reflectance_percent": {"450 nm": 44, "550 nm": 47, "633 nm": 44, "650 nm": 44}, "permittivity_at_633_nm": {"ε1": 6.1, "ε2": 15}, "interband_ε2": {"0.5 eV": 34, "0.75 eV": 21, "1 eV": 21, "1.25 eV": 21, "1.5 eV": 18, "2 eV": 15, "3 eV": 12, "5 eV": 7.5}, "colour_CIELAB": {"L*": 74, "a*": -2, "b*": 2, "C*": 3}, "sunlight_absorbed_by_an_opaque_piece_percent": 52, "daylight_through_a_10_nm_film_percent": 28, "width_of_hyperbolic_range_eV": 0.0, "absorption_of_a_small_sphere_in_water_um2_per_um3": {"400 to 700 nm": 16, "700 to 1350 nm": 6.0}, "mean_interband_ε2_from_800_to_2500_nm": 22}, "ground_state": {"method": "r²SCAN", "program": "dft", "energy_above_hull_meV_per_atom": 63, "magnetic_order": "none"}, "notes_on_the_results": {"notes": ["The free electrons' plasma energy is 2.36 eV (2.9 along b, 2.3 nearly perpendicular to the bc plane and 1.7 at 9° from c). The plasmon is given for light polarised in the direction in which the crystal conducts best. That polarisation's ε₁ first rises through zero at 0.89 eV, but with an ε₂ of 17 that is too damped to count as a plasmon. The lowest zero that is sharp, or has little loss, is the plasmon at 13.64 eV.", "For light polarised in the direction in which the crystal conducts best, the ε₂ of the transitions between bands is already over 1 at 0.3 eV, the lowest energy that is looked at, so no onset is given. A clear window, in which it stays under 1 just above the plasmon, is looked for only where the plasmon lies under 5 eV.", "At 633 nm, depending on the polarisation, the reflectance runs from 41 to 46%, a contrast of 5 points.", "The absorption of a small sphere of it in water has no strong, clear peak between 0.5 and 5 eV, but rises to 62 μm² per μm³ by 5 eV. The sphere's plasmon needs ε₁ near −3.5 and a small ε₂.", "From 3.83 eV to 5.47 eV, ε₁ is negative for one polarisation and positive for another, and that is the widest of several such stretches. But to count as hyperbolic it has to be larger in size than ε₂ in both, and no such range is 0.05 eV wide. Within that stretch it comes nearest at 4.64 eV, where ε is −2.3 + 8.3i at 13° from c and 1.7 + 7.6i along b.", "The remaining notes are on the crystal's structure and ground state.", "The crystal lies 63 meV per atom above another structure of this formula, one from OQMD in space group C2/m too but with its atoms arranged differently."]}, "run_times": {"this_property": ["r²SCAN single point with independent-particle optics (10 atoms, 288 k-points, 144-point k-mesh for the optics, 177 bands, k·p interpolation between the k-points): 72 s on 16 vCPUs (Intel Xeon)."]}}